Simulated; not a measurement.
{"formula": "Ca4GeP4", "space_group": "P4_2/nmc", "property": "point defect", "of": {"defect": "P vacancy"}, "method": {"name": "r²SCAN supercell at one k-point, searched from several starting structures in PBEsol, corrected for its size, and set against HSE06's band edges", "program": "VASP 6.6.1, with our DFT code for the band edges and the permittivity, and pydefect 0.10.1 for the correction", "known_error": "Seven anion vacancies' levels were 0.6 eV from measured ones on average; formation energies were 0.5 eV off for Schottky and Frenkel pairs, nearly all in halides, and a like calculation of neutral oxygen vacancies was 0.8 eV off."}, "notes": ["Charges from +3 to +1 were calculated, in a supercell of 54 atoms whose images lie 10.4 Å apart. There, at one mean-value k-point, away from Γ, VASP relaxed five defect structures with PBEsol, and then, with r²SCAN, the best at each charge that the defect held. A relaxation stops, often at its first step in the second functional, once it is predicted to gain under 4 meV more in the first or 8 meV in the second, and that gain is counted. One that runs out of steps may have up to 50 meV left. The size correction (after Kumagai and Oba) uses a static permittivity of 15.6 to 17.4 by axis, from our DFT code's perturbation theory with r²SCAN. That functional gives this crystal a direct gap of only 0.42 eV, so the permittivity is a rough one, from a coarse k-mesh that avoids the points of high symmetry."], "caution": "Some of these results are doubtful; see the notes after them.", "structure": {"origin_choice": 2, "cell": {"a": 8.295, "c": 6.191}, "sites": [["Ca", "8g", 0.25, 0.0184, 0.5696], ["Ge", "2a", 0.75, 0.25, 0.75], ["P", "8g", 0.25, 0.517, 0.0369]], "relaxed_in": "r²SCAN", "starting_structure": "a calculated one from the Alexandria database"}, "values": {"host_band_gap_eV": 0.81, "stable_charges": [2, 1, 0], "further_charges_may_be_stable": true, "transition_levels": [{"charges": "+2/+1", "above_valence_band_eV": 0.05, "below_conduction_band_eV": 0.75}, {"charges": "+1/0", "above_valence_band_eV": null, "below_conduction_band_eV": null}], "formation_energy_with_fermi_level_at_valence_band_top_eV": {"+3": 0.24, "+2": 0.05, "+1": 0.1, "0": null}, "formation_energy_with_fermi_level_in_mid_gap_eV": 0.51, "growth_for_these_energies": {"favours_the_defect": "most", "chemical_potentials_from_elements_at_0_K_eV": {"P": -0.87}, "in_equilibrium_with": ["the phases into which the crystal would decompose, in its place", "solid CaP from the Materials Project", "solid Ca₅P₄ (structure by analogy)"]}, "opposite_growth": {"chemical_potentials_from_elements_at_0_K_eV": {"P": -0.79}, "in_equilibrium_with": ["the phases into which the crystal would decompose, in its place", "elemental Ge", "solid CaP from the Materials Project", "solid Ca₃Ge₂P₄ from the Materials Project"], "adds_to_formation_energy_eV": 0.07}, "unpaired_electrons": {"+2": 1, "+1": 0}}, "ground_state": {"method": "r²SCAN", "program": "our DFT code", "energy_above_hull_meV_per_atom": 26, "magnetic_order": "none"}, "notes_on_the_results": {"notes": ["Aligned by the mean electrostatic potential, HSE06's valence-band top lies 0.26 eV below r²SCAN's, and its conduction-band bottom 0.12 eV above r²SCAN's, whose gap is 0.43 eV with the supercell's settings. Unless it is said below, a deep level stays put while those edges move, so its depth changes by that edge's shift.", "The level (+1/0) isn't settled: at a charge of 0, its electron might trap itself in so polar a crystal, and no distortion that would trap it was calculated. It isn't known whether the defect can turn negative.", "At a charge of +2, with one unpaired electron and 59% of the atoms' spin on three P and one Ge, its nearest Ge (at first 2.34 Å away) moves about 0.1 Å inwards. At a charge of +1, its nearest Ge (at first 2.34 Å away) moves about 0.25 Å inwards.", "These energies put the crystal 21 meV per atom above its competing phases of other formulas, which is within the functional's error, so it is taken as level with them, which narrows the chemical potentials' range or fixes them.", "That near the valence-band top, and at so high a charge, (+2/+1) may not lie in the gap at all, given the error of the correction for the cell's size.", "These further numbers aren't settled. With a calculated band mass of 0.52 free-electron masses, a hydrogen-like model would bind the electron at a charge of 0 by roughly 0.027 eV.", "These numbers aren't settled, and are only for information. With the Fermi level at the valence-band top, the formation energy came out at 0.88 eV or less at a charge of 0. A bound isn't a run's energy, but that of the next charge with a weakly bound carrier added.", "At a charge of +3, where it isn't stable, the last carriers may be the band's own, which only so small a cell holds near the defect. The level (+2/+1) lies inside r²SCAN's own valence band, and would leave the gap if it moved with that edge to HSE06's.", "The remaining notes are on the crystal's structure and ground state.", "The crystal lies 26 meV per atom above another structure of this formula, one built by analogy with a form of Ca₄SiP₄, in space group P-43n.", "In r²SCAN, a gap as narrow as this crystal's is often half the real one, or less."]}, "run_times": {"this_property": ["Our DFT code, r²SCAN single point (18 atoms, 24 k-points): 12 s on 4 vCPUs (AMD EPYC).", "Our DFT code, HSE06 single point with band energies (18 atoms, 54 k-points, bands at 2 k-points): 2.9 min on 16 vCPUs (AMD EPYC).", "Our DFT code, r²SCAN single point with band energies (18 atoms, 54 k-points, bands at 4 k-points): 13 s on 4 vCPUs (AMD EPYC).", "Our DFT code, r²SCAN DFPT permittivity and Born charges with their ground state (18 atoms, 36 k-points): 2.4 min on 16 vCPUs (AMD EPYC).", "Our DFT code, r²SCAN DFPT Γ-point phonons with their ground state (18 atoms, 36 k-points): 11 min on 16 vCPUs (AMD EPYC).", "pydefect, finite-size charge corrections, 8 runs: 2 to 3 s each on 4 vCPUs, summing to 19 s.", "Its runs, timed or not, include those on the perfect crystal, and any on an element, but not those behind its hull of competing phases."]}}